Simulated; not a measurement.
{"formula": "PdAs2", "space_group": "Pnnm", "property": "electric field gradients and quadrupole couplings", "method": {"name": "r²SCAN", "program": "dft", "known_error": "In our tests on 74 crystals, 83 quadrupole couplings of various elements lay typically 10% from the measured ones, and within 25% four times in five, though small ones can be far off."}, "notes": ["The gradients are for atoms at rest. Vzz is the tensor's principal value of largest size. A coupling is the size of eQVzz/h, for the isotope's tabulated quadrupole moment Q (Stone, IAEA, INDC(NDS)-0833, 2021)."], "caution": "Some of these results are doubtful; see the notes after them.", "values": {"sites": {"Pd": {"Vzz_1e21_V_per_m2": null}, "As": {"Vzz_1e21_V_per_m2": 6.29, "asymmetry": 0.29, "Vzz_axis": "towards a neighbouring As", "isotope": "75As", "quadrupole_coupling_size_MHz": 47.3, "highest_NQR_line_MHz": 24.0}}}, "structure": {"cell": {"a": 4.853, "b": 6.059, "c": 3.843}, "sites": [["Pd", "2a", 0, 0, 0], ["As", "4g", 0.1992, 0.3788, 0]], "relaxed_in": "r²SCAN", "starting_structure": "a calculated one from the Alexandria database"}, "ground_state": {"method": "r²SCAN", "program": "dft", "energy_above_hull_meV_per_atom": 22, "magnetic_order": "none"}, "notes_on_the_results": {"notes": ["In 10²¹ V/m², Vzz comes out as −1.16 (asymmetry 0.95) at Pd. That isn't given as a value, since it's what is left of large parts that cancel, on which our codes have disagreed.", "By Löwdin's projections, As's p orbital along the axis of Vzz holds 1.01 electrons, and the two across it 1.20 each on average. These counts move charge from anions to cations, so they compare only between sites with like neighbours, and to about 0.03 electron. In our tests an imbalance of under 0.2 electron followed the gradient poorly.", "Where the asymmetry is near 1, Vzz's sign and axis say little.", "The remaining notes are on the crystal's structure and ground state.", "The crystal lies 22 meV per atom above another structure of this formula, a measured one (COD 9012346) in space group Pa-3."]}, "run_times": {"this_property": ["r²SCAN single point with electric field gradients (6 atoms, 3,520 k-points): 9 s on 16 vCPUs (AMD EPYC).", "r²SCAN single point with electric field gradients (6 atoms, 1,664 k-points): 42 s on 4 vCPUs (Intel Xeon).", "r²SCAN single point (6 atoms, 756 k-points): 32 s on 4 vCPUs (Intel Xeon).", "Together these used 7.3 vCPU-minutes."]}}